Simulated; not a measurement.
{"formula": "RaAg2GeS4", "space_group": "I-42m", "property": "effective masses", "method": {"name": "r²SCAN without spin–orbit coupling or phonons, as the bare bands' conductivity masses, averaged over each edge's carriers at 300 K", "program": "The DFT code and BoltzTraP2 26.3.1", "known_error": "In our tests against HSE06 with spin–orbit coupling, r²SCAN's mean masses were 8% off for the electrons of 12 semiconductors and 13% off for the holes of nine, which were mostly too light."}, "notes": ["A carrier's mass is the harmonic mean over directions.", "The distance to the next band is the least at one k-point, among the states within 0.1 eV of the edge.", "Coordinates of k are in the reciprocal axes of the conventional cell.", "The remaining notes are on the crystal's structure and ground state.", "Nearly all the compounds of Ra from which the hull is built are copies of like elements' compounds, so a missing competing phase is likelier than usual.", "r²SCAN puts Cu's and Ag's filled d levels too high, so such a compound's gap is typically 0.6 to 1.1 eV too narrow, and can close."], "structure": {"cell": {"a": 6.841, "c": 8.367}, "sites": [["Ag", "4d", 0, 0.5, 0.25], ["Ra", "2a", 0, 0, 0], ["Ge", "2b", 0, 0, 0.5], ["S", "8i", 0.1874, 0.1874, 0.3467]], "relaxed_in": "r²SCAN", "starting_structure": "a calculated one, made by putting other elements into a structure from the Materials Project or the Crystallography Open Database, with its cell estimated from like compounds, by learned potentials and a fit to DFT's volumes"}, "values": {"electron_mass_mₑ": 0.23, "electron_masses_by_direction_mₑ": {"in the ab plane": 0.21, "along c": 0.29}, "electron_density_of_states_mass_mₑ": 0.23, "effective_density_of_conduction_states_at_300_K_per_cm3": 2.7e+18, "conduction_bottom_at": "Γ", "distance_to_the_next_conduction_band_eV": 2.2, "hole_mass_mₑ": 0.65, "hole_masses_by_direction_mₑ": {"in the ab plane": 0.58, "along c": 0.87}, "hole_density_of_states_mass_mₑ": 0.64, "effective_density_of_valence_states_at_300_K_per_cm3": 1.3e+19, "valence_top_at": "zone-boundary point k = (0, 0, 1)", "distance_to_the_next_valence_band_eV": 1.17}, "ground_state": {"method": "r²SCAN", "program": "dft", "energy_above_hull_meV_per_atom": 0, "magnetic_order": "none"}, "run_times": {"this_property": ["r²SCAN single point with band energies, 4 runs (8 atoms, 75 k-points): from 24 s (bands at 40 k-points) to 50 s (bands at 101 k-points) on 4 vCPUs (Intel Xeon), summing to 2.6 min.", "r²SCAN single point with band energies, 2 runs (8 atoms, 75 k-points, bands at 320 k-points): 21 to 22 s each on 16 vCPUs (AMD EPYC).", "BoltzTraP2, band interpolation and Boltzmann transport (8 atoms, 2 bands, 298 irreducible k-points): 10 s on 4 vCPUs (AMD EPYC).", "Together these used 23 vCPU-minutes."]}}